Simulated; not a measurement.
{"formula": "WMoB", "space_group": "Fmmm", "property": "plasma frequency and Fermi velocity", "method": {"name": "r²SCAN", "program": "The DFT code and BoltzTraP2 26.3.1", "known_error": "In our tests on 28 metals, its plasma frequencies missed the measured ones by 13% in the median and were mostly too high, most of all in the magnets Fe and FeSn, at 1.7 and 2.6 times the measured."}, "notes": ["BoltzTraP2 interpolated the bands from 3375 irreducible k-points. The sums over the Fermi surface are at 300 K, without spin–orbit coupling. The plasma frequency is Drude's, unscreened. All electrons are taken to have one mean free path λ, which isn't calculated. Correlations that make electrons heavier are left out."], "structure": {"cell": {"a": 4.754, "b": 7.811, "c": 7.89}, "sites": [["W", "8i", 0, 0, 0.1693], ["Mo", "8h", 0, 0.3293, 0], ["B", "8f", 0.25, 0.25, 0.25]], "relaxed_in": "r²SCAN", "starting_structure": "a calculated one from the Materials Project"}, "values": {"plasma_frequency_eV": 5.84, "rms_fermi_velocity_1e5_m_per_s": 5.18, "resistivity_times_mean_free_path_1e-16_ohm_m2": 8.12, "lowest_plasma_frequency_eV": 5.5, "highest_plasma_frequency_eV": 6.32, "resistivity_times_mean_free_path_along_best_axis_1e-16_ohm_m2": 7.0, "resistivity_times_mean_free_path_along_worst_axis_1e-16_ohm_m2": 9.24}, "ground_state": {"method": "r²SCAN", "program": "dft", "energy_above_hull_meV_per_atom": 49, "magnetic_order": "none"}, "notes_on_the_results": {"notes": ["The plasma frequency is 6.32 eV along a, 5.67 along c and 5.50 along b, with a root mean square of 5.84. On their own k-mesh, these sums have 0.60 states per eV and atom at the Fermi level.", "The resistivity times λ is 7.00 × 10⁻¹⁶ Ω m² along a, 8.44 along c and 9.24 along b, with a harmonic mean of 8.12."]}, "run_times": {"this_property": ["r²SCAN single point with band energies, 5 runs (6 atoms, 576 k-points): from 10 s (bands at 171 k-points) to 20 s (bands at 320 k-points) on 4 vCPUs (AMD EPYC), summing to 79 s.", "r²SCAN single point with band energies, 3 runs (6 atoms, 576 k-points): from 11 s (bands at 1,166 k-points) to 13 s (bands at 1,687 k-points) on 16 vCPUs (AMD EPYC), summing to 37 s.", "BoltzTraP2, band interpolation and Boltzmann transport, 3 runs (6 atoms, 5 bands): from 9 s (171 irreducible k-points) to 22 s (1,166 irreducible k-points) on 4 vCPUs (AMD EPYC), summing to 42 s.", "BoltzTraP2, band interpolation and Boltzmann transport (6 atoms, 5 bands, 3,375 irreducible k-points): 53 s on 32 vCPUs (AMD EPYC).", "Together these used 46 vCPU-minutes."]}}